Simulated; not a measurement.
{"formula": "Li2TlAlSe4", "space_group": "I-4", "property": "band gap under pressure", "method": {"name": "r²SCAN+rVV10, from cells of slightly less and more volume with the shape and atoms relaxed, at 0 K", "program": "dft", "known_error": "In our tests of r²SCAN on nine mostly stiff crystals without moments, the gap's dE/d ln V was on average 1.0 eV from the measured one and its dE/dP 7 meV per GPa, though a soft crystal's error per GPa can be many times that."}, "notes": ["The slopes leave out spin–orbit coupling, which can change them.", "The remaining notes are on the crystal's structure and ground state.", "The gap in r²SCAN+rVV10 is typically 20 to 30% too narrow, by our tests.", "With spin–orbit coupling a gap in r²SCAN+rVV10 is usually too narrow, so it needn't be nearer the real one than the gap without."], "values": {"gap_slope_with_pressure_meV_per_GPa": 37.3, "gap_slope_with_log_volume_eV": -1.38, "least_direct_gap_slope_with_log_volume_eV": -1.38, "hydrostatic_bulk_modulus_GPa": 37.0}, "structure": {"cell": {"a": 5.909, "c": 11.353}, "sites": [["Li", "2a", 0, 0, 0], ["Li", "2c", 0, 0.5, 0.25], ["Tl", "2b", 0, 0, 0.5], ["Al", "2d", 0, 0.5, 0.75], ["Se", "8g", 0.2277, 0.2502, 0.8656]], "relaxed_in": "r²SCAN+rVV10", "starting_structure": "a calculated one from the Open Quantum Materials Database"}, "ground_state": {"method": "r²SCAN+rVV10", "program": "dft", "energy_above_hull_meV_per_atom": 0, "band_gap_eV": 1.92, "band_gap_with_spin_orbit_eV": 1.81, "magnetic_order": "none"}, "notes_on_the_results": {"notes": ["With 2% less and more volume (steps of 0.02 in ln V), and the shape and atoms relaxed, the pressure changes by +0.77 and −0.71 GPa, which is a bulk modulus of 37.0 GPa. Each 1% of volume changes a by 0.39% and c by 0.22%.", "The r²SCAN+rVV10 gap changes by +25 meV when squeezed and by −30 meV when stretched, so dE/d ln V is −1.38 eV and dE/dP is 37.3 meV per GPa.", "The gap stays direct, so the least direct gap has nearly the same slope."]}, "run_times": {"this_property": ["r²SCAN+rVV10 relaxation in a fixed cell, 5 runs (8 atoms, 200 k-points): from 6 s (1 step) to 11 s (3 steps) on 16 vCPUs (Intel Xeon), summing to 44 s.", "r²SCAN+rVV10 single point with band energies, 3 runs (8 atoms, 4×4×4 k-mesh, bands at 44 k-points): 24 s each on 4 vCPUs (Intel Xeon), summing to 72 s.", "Together these used 17 vCPU-minutes."]}}